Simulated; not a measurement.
{"formula": "NaNbO3", "space_group": "Pbcm", "property": "relaxed structure and ground state", "method": {"name": "revPBE+D3", "program": "dft", "in_general": "The crystal is relaxed with density functional theory in a plane-wave PAW code, using revPBE+D3, with spin. That is revPBE, a GGA functional, with the D3(BJ) correction for dispersion forces. DFT starts from a learned potential's guess (PET-MAD or PET-OMat) where that lies near the starting structure, and from the starting structure too where the guess goes far. A few collinear magnetic orders are tried wherever a moment survives, and the relaxation keeps the starting symmetry unless such an order lowers it. All this is at 0 K, for perfectly ordered crystals, without zero-point energy, spin–orbit coupling or a Hubbard U."}, "values": {"volume_Å3_per_atom": 11.92, "density_g_per_cm3": 4.57, "formation_energy_eV_per_atom": -2.452, "band_gap_eV": 2.54, "least_direct_gap_eV": 2.54, "magnetic_order": "none"}, "structure": {"cell": {"a": 5.515, "b": 5.591, "c": 15.468}, "sites": [["Na", "4c", 0.2577, 0.25, 0], ["Na", "4d", 0.2592, 0.2045, 0.25], ["Nb", "8e", 0.2435, 0.7219, 0.1252], ["O", "4c", 0.6819, 0.25, 0], ["O", "4d", 0.1799, 0.7742, 0.25], ["O", "8e", 0.0417, 0.0441, 0.1076], ["O", "8e", 0.457, 0.0358, 0.6431]], "relaxed_in": "revPBE+D3", "starting_structure": "a measured one from the Crystallography Open Database", "before_relaxation": {"space_group": "Pbcm", "cell": {"a": 5.501, "b": 5.562, "c": 15.537}, "sites": [["Na", "4c", 0.229, 0.25, 0], ["Na", "4d", 0.229, 0.217, 0.25], ["Nb", "8e", 0.2531, 0.7344, 0.1251], ["O", "4c", 0.678, 0.25, 0], ["O", "4d", 0.213, 0.778, 0.25], ["O", "8e", 0.035, 0.022, 0.113], ["O", "8e", 0.477, 0.051, 0.651]]}}, "measured": ["Measured at an unlisted temperature: a = 5.501 Å, b = 5.562 Å and c = 15.537 Å (Mishchuk et al., Inorganic Materials, 2004; COD 9014348). The relaxed volume is 0.3% larger. In the measured cell, the relaxed fractional coordinates put every atom within 0.19 Å of its measured place."], "notes_on_the_results": {"notes": ["Relaxed NaNbO₃: space group Pbcm, 40 atoms in the primitive cell, 11.92 Å³ per atom, 4.57 g/cm³", "Neighbours: Na1 has 9 O (3 at 2.34 to 2.35 and 6 at 2.75 to 2.86 Å) [3 more O at 3.15 to 3.18 Å]. Na2 has 8 O at 2.45 to 2.66 Å [1 more O at 3.12 Å]. Nb has 6 O at 1.88 to 2.15 Å [NbO₆ octahedron, uneven bonds, angles 83 to 98°]. O1 has 2 Nb at 1.99 Å (156° apart) and 3 Na (1 at 2.34 and 2 at 2.82 Å). O2 has 2 Nb at 1.98 Å (153° apart) and 2 Na at 2.45 Å. O3 has 2 Nb at 1.88 and 2.13 Å and 3 Na (1 at 2.35, 1 at 2.66 and 1 at 2.86 Å). O4 has 2 Nb at 1.88 and 2.15 Å (161° apart) and 3 Na (1 at 2.46, 1 at 2.64 and 1 at 2.75 Å). The shortest Na–Nb distance is 3.27 Å, Na–Na 3.86 Å and Nb–Nb 3.86 Å.", "DFT ends in this structure both from the starting structure and from a learned potential's guess.", "Formation energy: −2.452 eV per atom, from bcc Na (space group Im-3m), bcc Nb (space group Im-3m) and O₂ molecules.", "Magnetism: no moments survive from a start with parallel spins.", "Band gap (revPBE+D3): 2.54 eV, direct, at Γ. The valence bands are as high at the zone-boundary point k = (0.5, 0.5, 0), to within 0.01 eV. Here k is in the reciprocal axes of the conventional cell."]}, "run_times": {"this_calculation": ["The learned potential PET-MAD, first guess at the structure, which DFT may not use (40 atoms): 10 s on 4 vCPUs (AMD EPYC).", "revPBE+D3 single point, 2 runs (40 atoms, 18 k-points, spin-polarised): 16 to 22 s each on 4 vCPUs (AMD EPYC).", "revPBE+D3 single point (40 atoms, 100 k-points): 8 s on 16 vCPUs (AMD EPYC).", "revPBE+D3 relaxation (40 atoms, 18 k-points, 7 steps): 9 s on 16 vCPUs (AMD EPYC).", "revPBE+D3 relaxation (40 atoms, 12 k-points, 8 steps): 17 s on 4 vCPUs (AMD EPYC).", "revPBE+D3 single point with band energies, 2 runs (40 atoms, 18 k-points): 10 s (bands at 48 k-points) and 24 s (bands at 37 k-points) on 16 vCPUs.", "s-dftd3, D3 dispersion energies at several volumes (40 atoms): 1 s on 4 vCPUs (AMD EPYC).", "Together these used 18 vCPU-minutes."]}}